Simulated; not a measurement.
{"formula": "Zr6MoCo5", "space_group": "Cmmm", "property": "electric field gradients and quadrupole couplings", "method": {"name": "r²SCAN", "program": "dft", "known_error": "In our tests on 74 crystals, none a known magnet or with a U, 83 quadrupole couplings lay typically 10% from the measured ones, but small ones can be far off, and in four salts with nearly degenerate d orbitals Fe's Mössbauer splittings were mostly 1.6 to 3 times too large."}, "notes": ["The gradients are for atoms at rest. Vzz is the tensor's principal value of largest size. A coupling is the size of eQVzz/h, for the isotope's tabulated quadrupole moment Q (Stone, IAEA, INDC(NDS)-0833, 2021). A site's number counts its element's sites in the structure's order.", "The gradients are those of the magnetic state, whose order, uneven filling of the orbitals or slight distortion can give a site a gradient or an asymmetry that the structure's symmetry forbids. Where it makes a site's atoms differ, the largest is given. An NQR line leaves out the hyperfine field of that order, which would split it.", "The remaining notes are on the crystal's structure and ground state.", "r²SCAN puts the magnetic metals Cr, Fe and Co too low in energy beside many of their compounds, so one that has been made can seem unstable, most of all where that element is among its competing phases.", "r²SCAN can give a metal moments that are too large, or that the real one lacks, and can choose the wrong order."], "caution": "Some of these results are doubtful; see the notes after them.", "structure": {"cell": {"a": 4.573, "b": 13.705, "c": 6.45}, "sites": [["Zr", "4k", 0, 0, 0.2521], ["Zr", "8n", 0, 0.3324, 0.2504], ["Mo", "2b", 0.5, 0, 0], ["Co", "2c", 0.5, 0, 0.5], ["Co", "4i", 0, 0.1678, 0], ["Co", "4j", 0, 0.167, 0.5]], "relaxed_in": "r²SCAN", "starting_structure": "a guess, made by putting other elements into a known structure and scaling its cell"}, "values": {"sites": {"Zr1": {"Vzz_1e21_V_per_m2": -1.42, "asymmetry": 0.04, "isotope": "91Zr", "quadrupole_coupling_size_MHz": 6.04, "highest_NQR_line_MHz": 1.81}, "Zr2": {"Vzz_1e21_V_per_m2": -0.82, "asymmetry": 0.66, "isotope": "91Zr", "quadrupole_coupling_size_MHz": 3.5, "highest_NQR_line_MHz": 0.98}, "Mo": {"Vzz_1e21_V_per_m2": -1.15, "asymmetry": 0.31, "isotope": "95Mo", "quadrupole_coupling_size_MHz": 0.613, "highest_NQR_line_MHz": 0.181}, "Co1": {"Vzz_1e21_V_per_m2": -3.02, "asymmetry": 0.11, "Vzz_axis": "along c", "isotope": "59Co", "quadrupole_coupling_size_MHz": 30.7, "highest_NQR_line_MHz": 6.56}, "Co2": {"Vzz_1e21_V_per_m2": 1.71, "asymmetry": 0.01, "Vzz_axis": "along c", "isotope": "59Co", "quadrupole_coupling_size_MHz": 17.4, "highest_NQR_line_MHz": 3.73}, "Co3": {"Vzz_1e21_V_per_m2": 0.26, "asymmetry": 0.86, "Vzz_axis": "along b", "isotope": "59Co", "quadrupole_coupling_size_MHz": 2.59, "highest_NQR_line_MHz": 0.511}}}, "ground_state": {"method": "r²SCAN", "program": "dft", "energy_above_hull_meV_per_atom": 35, "magnetic_order": "ferromagnetic"}, "notes_on_the_results": {"notes": ["At Co3, a coarser mesh of k-points changes the gradient by 16%.", "By Löwdin's projections, Co1's d orbitals hold 7.79 electrons, and dxy + dx²−y² − (dxz + dyz)/2 − dz² is −0.04, with z along the axis of Vzz; Co2's d orbitals hold 7.77 electrons, and dxy + dx²−y² − (dxz + dyz)/2 − dz² is +0.02, with z along the axis of Vzz; Co3's d orbitals hold 7.79 electrons, and dxy + dx²−y² − (dxz + dyz)/2 − dz² is −0.01, with z along the axis of Vzz. These counts move charge from anions to cations, so they compare only between sites with like neighbours, and to about 0.03 electron. A positive imbalance makes Vzz more positive, but uneven p orbitals, which aren't counted, often outweigh it.", "At Zr1, Zr2 and Mo, a coarser mesh of k-points may change the gradient by up to a quarter, or by 0.04 × 10²¹ V/m² where it is small.", "Where the asymmetry is near 1, Vzz's sign and axis say little."]}, "run_times": {"this_property": ["r²SCAN single point with electric field gradients, 2 runs (12 atoms, spin-polarised): 54 s (432 k-points) and 97 s (900 k-points) on 16 vCPUs.", "r²SCAN single point (12 atoms, 432 k-points, spin-polarised): 60 s on 16 vCPUs (AMD EPYC).", "Together these used 56 vCPU-minutes."]}}